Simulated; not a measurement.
{"formula": "HfNi4Al3", "space_group": "P4/mmm", "property": "electric field gradients and quadrupole couplings", "method": {"name": "r²SCAN", "program": "our DFT code", "known_error": "In our tests on 74 crystals, 83 quadrupole couplings of various elements lay typically 10% from the measured ones, and within 25% four times in five, though small ones can be far off."}, "notes": ["The gradients are for atoms at rest. Vzz is the tensor's principal value of largest size. A coupling is the size of eQVzz/h, for the isotope's tabulated quadrupole moment Q (Stone, IAEA, INDC(NDS)-0833, 2021). A site's number counts its element's sites in the structure's order.", "Spin–orbit coupling is left out, which can move the gradients at and beside Hf. In our tests it moved some heavy elements' by next to nothing, and Bi's in Bi₂Se₃ by over half.", "The gradient at Ni is less sure than the known error says. In our repeats of gradients over 0.3 × 10²¹ V/m² that passed our other checks, our DFT code's and VASP's sizes differed by over a quarter at 17 of 48 sites of Ni and 12 of 44 of Ir, against 4% of all others."], "caution": "Some of these results are doubtful; see the notes after them.", "values": {"sites": {"Hf": {"Vzz_1e21_V_per_m2": -5.94, "asymmetry": 0.0, "isotope": "177Hf", "quadrupole_coupling_size_MHz": 484, "highest_NQR_line_MHz": 104}, "Ni": {"Vzz_1e21_V_per_m2": 0.89, "asymmetry": 0.12, "isotope": "61Ni", "quadrupole_coupling_size_MHz": 3.5, "highest_NQR_line_MHz": 1.75}, "Al1": {"Vzz_1e21_V_per_m2": -1.89, "asymmetry": 0.0, "Vzz_axis": "along c", "isotope": "27Al", "quadrupole_coupling_size_MHz": 6.7, "highest_NQR_line_MHz": 2.01}, "Al2": {"Vzz_1e21_V_per_m2": 1.66, "asymmetry": 0.0, "Vzz_axis": "along c", "isotope": "27Al", "quadrupole_coupling_size_MHz": 5.88, "highest_NQR_line_MHz": 1.76}, "Al3": {"Vzz_1e21_V_per_m2": 0.69, "asymmetry": 0.0, "Vzz_axis": "along c", "isotope": "27Al", "quadrupole_coupling_size_MHz": 2.45, "highest_NQR_line_MHz": 0.735}}}, "structure": {"cell": {"a": 4.16, "c": 5.945}, "sites": [["Hf", "1a", 0, 0, 0], ["Ni", "4i", 0, 0.5, 0.2641], ["Al", "1b", 0, 0, 0.5], ["Al", "1c", 0.5, 0.5, 0], ["Al", "1d", 0.5, 0.5, 0.5]], "relaxed_in": "r²SCAN", "starting_structure": "a calculated one from the Alexandria database"}, "ground_state": {"method": "r²SCAN", "program": "our DFT code", "energy_above_hull_meV_per_atom": 61, "magnetic_order": "none"}, "notes_on_the_results": {"notes": ["By Löwdin's projections, Al1's p orbital along the axis of Vzz holds 1.02 electrons, and the two across it 0.81 each on average; Al2's p orbital along the axis of Vzz holds 0.76 electrons, and the two across it 0.93 each on average; Al3's p orbital along the axis of Vzz holds 0.78 electrons, and the two across it 0.82 each on average. These counts move charge from anions to cations, so they compare only between sites with like neighbours, and to about 0.03 electron. In our tests such counts followed large changes of a gradient, but not always those of about 10%.", "At Hf and Ni, a coarser mesh of k-points may change the gradient by up to a quarter, or by 0.04 × 10²¹ V/m² where it is small."]}, "run_times": {"this_property": ["Our DFT code, r²SCAN single point with electric field gradients (8 atoms, 3,872 k-points): 19 s on 16 vCPUs (Intel Xeon).", "Our DFT code, r²SCAN single point with electric field gradients (8 atoms, 1,792 k-points): 31 s on 4 vCPUs (Intel Xeon).", "Our DFT code, r²SCAN single point (8 atoms, 864 k-points): 23 s on 4 vCPUs (Intel Xeon).", "Together these used 8.7 vCPU-minutes."]}}